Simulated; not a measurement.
{"formula": "NaCrF6", "space_group": "Pnma", "property": "phonon spectrum", "method": {"name": "harmonic phonons by finite displacements in r²SCAN+U", "program": "The DFT code for the forces and phonopy 4.13 for the interpolation, with our own scripts for the force constants and sums", "known_error": "In our tests of r²SCAN on magnetic insulators, mostly with a U, the highest optical frequency at Γ, without any longitudinal shift, was typically 1% from the measured one and at worst 35% (17 crystals), and the entropy, which lacks the spins' part, up to 22% too low (4)."}, "notes": ["The force constants are from frozen waves at 8 distinct wavevectors, on a superlattice that is at least 11 Å across.", "The LO–TO splitting is from Born charges and ε∞ found by perturbation theory with PBEsol+U, on the crystal as relaxed in PBEsol+U, with a U of 2.8 eV on Cr, so the longitudinal modes and the highest frequency are less sure than the rest.", "The optical frequencies at Γ are without the shift of the longitudinal modes.", "The sums over the modes are given whether or not the crystal survives to each temperature, and leave out anharmonicity, thermal expansion and the spins' part.", "An instability between the calculated wavevectors could be missed, as could a weak one to a uniform strain.", "The Debye temperature is that of a Debye spectrum with the same mean frequency, and can lie far from the usual one, which rests on the sound waves.", "The dispersion's lines are in the reciprocal axes of the conventional cell, and run from Γ up to the wave that doubles the primitive cell. A point with * is interpolated, which is least sure for the lowest branches, and can make a real mode imaginary. At ζ = 0 the longitudinal modes have their shift for that direction. Only the lowest and the highest modes are listed, and … stands for the rest.", "Wavevectors q are in the reciprocal axes of the conventional cell.", "The remaining notes are on the crystal's structure and ground state.", "In our tests on five chlorides and bromides, the gap in r²SCAN with a U was up to 1.5 eV too narrow. We have tested no fluoride, whose gap may be several eV too narrow.", "r²SCAN+U can choose the wrong magnetic order, or give one to a crystal that really has none."], "caution": "The crystal's structure or ground state is in some doubt; see the notes after the results.", "structure": {"cell": {"a": 9.417, "b": 5.836, "c": 7.603}, "sites": [["Na", "4c", 0.0028, 0.25, 0.1651], ["Cr", "4c", 0.23, 0.25, 0.6169], ["F", "4c", 0.1653, 0.25, 0.4003], ["F", "4c", 0.305, 0.25, 0.8217], ["F", "8d", 0.1072, 0.0339, 0.6749], ["F", "8d", 0.1419, 0.5365, 0.0494]], "relaxed_in": "r²SCAN+U (U = 1 eV on Cr)", "starting_structure": "a calculated one from the Materials Project"}, "values": {"has_imaginary_modes": false, "highest_frequency_cm-1": 786, "optical_frequencies_at_gamma_cm-1": [45, 50, 50, 55, 57, 63, 67, 68, 70, 72, 74, 75, 77, 78, 80, 90, 94, 97, 105, 105, 110, 148, 151, 153, 154, 154, 166, 168, 172, 174, 176, 176, 179, 180, 181, 189, 189, 195, 203, 206, 207, 208, 208, 208, 208, 291, 294, 295, 296, 296, 296, 304, 308, 312, 312, 313, 315, 328, 330, 330, 332, 334, 337, 339, 345, 352, 352, 354, 356, 516, 517, 525, 525, 532, 543, 545, 545, 641, 643, 647, 648, 648, 658, 659, 670, 673, 677, 684, 718, 721, 732, 760, 776], "highest_longitudinal_frequency_at_gamma_cm-1": 786, "frequencies_at_zone_boundary_cm-1": {"q = (1/2, 0, 0)": [38, 38, 41, 41, 47, 47, 55, 55, 63, 63, 69, 69, 78, 78, 80, 80, 81, 81, 87, 87, 95, 95, 97, 97, 148, 148, 154, 154, 162, 162, 170, 170, 179, 179, 182, 182, 185, 185, 192, 192, 201, 201, 207, 207, 209, 209, 214, 214, 292, 292, 296, 296, 297, 297, 305, 305, 313, 313, 314, 314, 329, 329, 332, 332, 337, 337, 342, 342, 353, 353, 355, 355, 516, 516, 527, 527, 534, 534, 553, 553, 642, 642, 642, 642, 660, 660, 667, 667, 673, 673, 719, 719, 738, 738, 774, 774], "q = (0, 0, 1/2)": [38, 38, 47, 47, 48, 48, 61, 61, 61, 61, 68, 68, 71, 71, 74, 74, 84, 84, 85, 85, 99, 99, 106, 106, 155, 155, 160, 160, 165, 165, 165, 165, 175, 175, 176, 176, 184, 184, 189, 189, 198, 198, 202, 202, 207, 207, 210, 210, 292, 292, 295, 295, 304, 304, 306, 306, 310, 310, 317, 317, 330, 330, 333, 333, 338, 338, 339, 339, 353, 353, 358, 358, 516, 516, 533, 533, 534, 534, 538, 538, 642, 642, 655, 655, 661, 661, 667, 667, 668, 668, 710, 710, 750, 750, 780, 780], "q = (1/2, 0, 1/2)": [40, 40, 42, 42, 53, 53, 57, 57, 62, 62, 65, 65, 67, 67, 84, 84, 87, 87, 91, 91, 93, 93, 102, 102, 158, 158, 160, 160, 161, 161, 165, 165, 178, 178, 180, 180, 182, 182, 183, 183, 202, 202, 204, 204, 204, 204, 205, 205, 292, 292, 296, 296, 304, 304, 306, 306, 309, 309, 317, 317, 331, 331, 333, 333, 337, 337, 339, 339, 354, 354, 357, 357, 517, 517, 527, 527, 532, 532, 548, 548, 650, 650, 653, 653, 657, 657, 660, 660, 683, 683, 697, 697, 764, 764, 768, 768], "q = (0, 1/2, 1/2)": [41, 41, 53, 53, 56, 56, 60, 60, 61, 61, 70, 70, 75, 75, 78, 78, 86, 86, 90, 90, 91, 91, 107, 107, 146, 146, 155, 155, 159, 159, 169, 169, 181, 181, 182, 182, 189, 189, 192, 192, 192, 192, 201, 201, 203, 203, 215, 215, 290, 290, 293, 293, 304, 304, 305, 305, 312, 312, 313, 313, 329, 329, 331, 331, 338, 338, 339, 339, 351, 351, 357, 357, 520, 520, 523, 523, 535, 535, 555, 555, 638, 638, 638, 638, 670, 670, 670, 670, 674, 674, 700, 700, 745, 745, 769, 769], "q = (0, 1/2, 0)": [44, 44, 50, 50, 57, 57, 64, 64, 69, 69, 71, 71, 74, 74, 81, 81, 86, 86, 87, 87, 94, 94, 106, 106, 147, 147, 155, 155, 158, 158, 166, 166, 182, 182, 183, 183, 190, 190, 192, 192, 193, 193, 200, 200, 204, 204, 210, 210, 291, 291, 293, 293, 301, 301, 301, 301, 314, 314, 316, 316, 330, 330, 333, 333, 338, 338, 340, 340, 349, 349, 358, 358, 516, 516, 528, 528, 535, 535, 557, 557, 644, 644, 651, 651, 667, 667, 668, 668, 686, 686, 723, 723, 737, 737, 745, 745], "q = (1/2, 1/2, 0)": [48, 48, 48, 48, 61, 61, 61, 61, 67, 67, 67, 67, 81, 81, 81, 81, 86, 86, 86, 86, 94, 94, 94, 94, 158, 158, 158, 158, 163, 163, 163, 163, 180, 180, 180, 180, 191, 191, 191, 191, 198, 198, 198, 198, 203, 203, 203, 203, 291, 291, 291, 291, 301, 301, 301, 301, 315, 315, 315, 315, 332, 332, 332, 332, 339, 339, 339, 339, 354, 354, 354, 354, 525, 525, 525, 525, 542, 542, 542, 542, 648, 648, 648, 648, 667, 667, 667, 667, 702, 702, 702, 702, 743, 743, 743, 743], "q = (1/2, 1/2, 1/2)": [50, 50, 50, 50, 57, 57, 57, 57, 70, 70, 70, 70, 80, 80, 80, 80, 85, 85, 85, 85, 94, 94, 94, 94, 155, 155, 155, 155, 162, 162, 162, 162, 179, 179, 179, 179, 192, 192, 192, 192, 199, 199, 199, 199, 203, 203, 203, 203, 291, 291, 291, 291, 304, 304, 304, 304, 312, 312, 312, 312, 331, 331, 331, 331, 339, 339, 339, 339, 354, 354, 354, 354, 527, 527, 527, 527, 539, 539, 539, 539, 641, 641, 641, 641, 668, 668, 668, 668, 686, 686, 686, 686, 758, 758, 758, 758]}, "dispersion_cm-1": {"(ζ, 0, 0)": {"ζ = 0": [0, 0, 0, 45, 50, 50, 55, 57, 63, 67, 68, 70, 72, 74, 75, 77, 79, "…", 721, 732, 736, 770, 776], "ζ = 1/4*": [20, 24, 33, 44, 45, 50, 55, 58, 64, 64, 67, 71, 73, 75, 77, "…", 721, 735, 738, 771, 776], "ζ = 1/2": [38, 38, 41, 41, 47, 47, 55, 55, 63, 63, 69, 69, 78, 78, 80, 80, 81, 81, 87, 87, 95, 95, 97, 97, 148, 148, 154, 154, 162, 162, "…", 667, 667, 673, 673, 719, 719, 738, 738, 774, 774]}, "(0, ζ, 0)": {"ζ = 0": [0, 0, 0, 45, 50, 51, 55, 57, 63, 67, 68, 70, 72, 74, 75, 77, 79, "…", 721, 732, 737, 760, 776], "ζ = 1/4*": [28, 33, 44, 50, 52, 55, 58, 62, 65, 68, 69, 72, 75, 77, 79, "…", 723, 728, 735, 752, 765], "ζ = 1/2": [44, 44, 50, 50, 57, 57, 64, 64, 69, 69, 71, 71, 75, 75, 81, 81, 86, 86, 87, 87, 94, 94, 106, 106, 147, 147, 155, 155, 158, 158, "…", 667, 667, 686, 686, 723, 723, 737, 737, 745, 745]}, "(0, 0, ζ)": {"ζ = 0": [0, 0, 0, 45, 50, 50, 55, 57, 63, 67, 68, 70, 72, 74, 75, 77, 79, "…", 718, 732, 760, 776, 786], "ζ = 1/4*": [21, 25, 34, 45, 48, 48, 58, 61, 62, 66, 67, 67, 70, 70, 76, "…", 726, 730, 761, 774, 785], "ζ = 1/2": [38, 38, 47, 47, 48, 48, 61, 61, 61, 61, 68, 68, 71, 71, 74, 74, 84, 84, 85, 85, 99, 99, 106, 106, 155, 155, 160, 160, 165, 165, "…", 667, 667, 668, 668, 710, 710, 750, 750, 780, 780]}}, "density_of_states": {"bin_width_cm-1": 40, "percent_of_modes": [1, 15, 9, 5, 14, 6, 0, 12, 12, 0, 0, 0, 1, 7, 0, 0, 9, 3, 3, 2]}, "mean_frequency_cm-1": 303, "mean_frequency_by_element_cm-1": {"Na": 174, "Cr": 402, "F": 308}, "debye_temperature_of_the_mean_frequency_K": 582, "widest_gap_cm-1": 157, "branch_groups": [{"branches": 24, "range_cm-1": [0, 111], "kinetic_energy_percent": {"F": 80, "Cr": 15}}, {"branches": 24, "range_cm-1": [146, 231], "kinetic_energy_percent": {"F": 56, "Na": 43}}, {"branches": 12, "range_cm-1": [290, 317], "kinetic_energy_percent": {"F": 93}}, {"branches": 12, "range_cm-1": [328, 358], "kinetic_energy_percent": {"F": 79, "Cr": 19}}, {"branches": 8, "range_cm-1": [515, 557], "kinetic_energy_percent": {"F": 98}}, {"branches": 16, "range_cm-1": [637, 786], "kinetic_energy_percent": {"F": 69, "Cr": 31}}], "zero_point_energy_meV_per_atom": 56.4, "vibrational_free_energy_meV_per_atom": {"50 K": 56, "100 K": 53, "200 K": 38, "298 K": 16, "600 K": -91, "1000 K": -290}, "vibrational_entropy_J_per_K_mol_atoms": {"50 K": 3.3, "100 K": 8.8, "200 K": 18.4, "298 K": 25.9, "600 K": 41.3, "1000 K": 53.5}, "isochoric_heat_capacity_J_per_K_mol_atoms": {"50 K": 5.4, "100 K": 10.7, "200 K": 17.0, "298 K": 20.1, "600 K": 23.4, "1000 K": 24.4}, "isochoric_specific_heat_at_298_K_J_per_g_K": 0.853, "mean_on_site_force_constant_N_per_m": {"Na": 45, "Cr": 719, "F": 158}, "rms_displacement_along_one_axis_at_298_K_Å": {"Na": 0.146, "Cr": 0.125, "F": 0.175}, "rms_displacement_along_one_axis_at_0_K_Å": {"Na": 0.07, "Cr": 0.047, "F": 0.075}, "rms_displacement_by_axis_at_298_K_Å": {"Na": {"a": 0.146, "b": 0.138, "c": 0.153}, "Cr": {"a": 0.121, "b": 0.13, "c": 0.124}, "F": {"a": 0.175, "b": 0.18, "c": 0.17}}}, "ground_state": {"method": "r²SCAN+U", "program": "dft", "energy_above_hull_meV_per_atom": 0, "magnetic_order": "ferromagnetic", "kind_of_order_is_decided_in_this_method": false}, "notes_on_the_results": {"notes": ["The zone's boundary is listed only where a wave doubles the cell. The softest mode there has 65% of its kinetic energy on F and 27% on Cr, and moves the atoms mostly along c. F moves furthest.", "The forces are those of its calculated ferromagnetic order at 0 K.", "The remaining notes are on the crystal's structure and ground state.", "The magnetic order is undecided, since the lowest states are too close to rank with confidence.", "The gap depends on the order: in r²SCAN+U and on the same k-points, another state, with opposed spins and no net moment, has a gap that is 0.13 eV wider."]}, "run_times": {"this_property": ["r²SCAN+U single point, 119 runs (spin-polarised): from 60 s (32 atoms, 192 k-points) to 13 min (64 atoms, 96 k-points) on 16 vCPUs (AMD EPYC), summing to 14 h.", "PBEsol+U single point, 2 runs (32 atoms, 24 k-points, spin-polarised): 17 to 18 s each on 4 vCPUs (AMD EPYC).", "PBEsol+U single point, 2 runs (32 atoms, spin-polarised): 19 s (90 k-points) and 21 s (96 k-points) on 16 vCPUs (AMD EPYC).", "PBEsol+U search for the lowest filling of the orbitals (32 atoms, 8 k-points, spin-polarised, light settings): 3.3 min on 4 vCPUs (AMD EPYC).", "PBEsol+U relaxation (32 atoms, 54 k-points, spin-polarised, 7 steps): 27 s on 16 vCPUs (AMD EPYC).", "PBEsol+U single point with band energies, 2 runs (32 atoms, 90 k-points, spin-polarised): 24 s (bands at 26 k-points) and 35 s (bands at 88 k-points) on 16 vCPUs (AMD EPYC).", "PBEsol+U DFPT permittivity and Born charges with their ground state (32 atoms, 48 k-points, 192-point k-mesh for the field's response in a reduced basis, spin-polarised): 8.9 min on 16 vCPUs (AMD EPYC).", "phonopy, phonon spectrum and thermal properties from given force constants (32 atoms): 8 s on 4 vCPUs (AMD EPYC).", "phonopy, phonon density of states from given force constants (32 atoms): 3 s on 4 vCPUs (AMD EPYC).", "phonopy, phonon dispersion from given force constants (32 atoms): 3 s on 4 vCPUs (AMD EPYC).", "Together these used 234 vCPU-hours."]}}